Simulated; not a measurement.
{"formula": "RbGeCl2F", "space_group": "P2_1/m", "property": "spin–orbit splittings at the band edges", "method": {"name": "r²SCAN with spin–orbit coupling", "program": "dft", "known_error": "In our tests on 11 semiconductors with no atom heavier than tellurium, r²SCAN's split-off energies were typically 5% under the measured ones (in Carrier and Wei, arXiv:cond-mat/0403409), while its gaps are usually too narrow, and its spin splittings have had only one test against measurement (Sakano et al., arXiv:1205.3005)."}, "notes": ["The bands, and so the gap, were made self-consistent with spin–orbit coupling, with no atom moved.", "The crystal has an inversion, which with time reversal keeps every level twofold, so no band's spins are split.", "Coordinates of k are in the reciprocal axes of the conventional cell.", "The remaining notes are on the crystal's structure and ground state.", "The gap of a halide in r²SCAN+rVV10 is typically 25 to 35% too narrow, by our tests."], "values": {"r²SCAN_gap_without_the_coupling_eV": 4.62, "r²SCAN_gap_with_the_coupling_eV": 4.61, "valence_top_at": "near k = (0.48, 0.25, 0.04)", "conduction_bottom_at": "near k = (0.5, 0.33, 0)", "valence_spin_splitting_meV": 0, "valence_spin_splitting_coefficient_α_eV_Å": 0, "conduction_spin_splitting_meV": 0, "conduction_spin_splitting_coefficient_α_eV_Å": 0}, "structure": {"cell": {"a": 5.377, "b": 7.359, "c": 7.857, "beta": 110.48}, "sites": [["Rb", "2e", 0.1454, 0.25, 0.2987], ["Ge", "2e", 0.4938, 0.25, 0.9072], ["Cl", "4f", 0.349, 0.0154, 0.6904], ["F", "2e", 0.1877, 0.25, 0.9543]], "relaxed_in": "r²SCAN+rVV10", "starting_structure": "a calculated one, made by putting other elements into a structure from the Materials Project or the Crystallography Open Database and relaxing it with the learned potential PET-OMat"}, "ground_state": {"method": "r²SCAN+rVV10", "program": "dft", "energy_above_hull_meV_per_atom": 71, "magnetic_order": "none"}, "notes_on_the_results": {"notes": ["Without the coupling, neither edge is a threefold level that lies clear of the other bands, so no split-off energy is given."]}, "run_times": {"this_property": ["r²SCAN single point, 2 runs (10 atoms): 9 s (45 k-points) and 21 s (144 k-points) on 4 vCPUs (Intel Xeon).", "r²SCAN single point with band energies (10 atoms, 45 k-points, bands at 88 k-points): 6 s on 16 vCPUs (Intel Xeon).", "r²SCAN single point with band energies, 2 runs (10 atoms, 45 k-points): 10 s (bands at 9 k-points) and 13 s (bands at 29 k-points) on 4 vCPUs (Intel Xeon).", "r²SCAN+SOC single point with band energies (10 atoms, 45 k-points, with a search for the band edges over many further k-points): 12 s on 16 vCPUs (Intel Xeon).", "Together these used 8.3 vCPU-minutes."]}}